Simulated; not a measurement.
{"formula": "Ra2Lu(BO3)2Cl", "space_group": "P2_1/m", "property": "relaxed structure and formation energy", "method": {"name": "r²SCAN", "program": "dft", "known_error": "On oxides and halides in our tests, it missed measured formation enthalpies by 0.07 eV per atom and volumes by 1% on average."}, "notes": ["A learned potential took the relaxation's first steps, and DFT finished it. No distortion of lower symmetry was looked for, except any that an order of spins or orbitals brings, so the crystal may be unstable against one.", "The values with spin–orbit coupling rest on a further run, with no atom moved. All the others leave it out.", "The hull is built from a list of measured and predicted phases of these elements, in the same method. Most of those were relaxed by a learned potential and then loosely by DFT, which in a few left the potential's cell as it was.", "A label such as Ra1 counts that element's sites, in the structure's order.", "Our list of phases has no other structure of this formula, so none was compared.", "Nearly all the compounds of Ra from which the hull is built are copies of like elements' compounds, so a missing competing phase is likelier than usual.", "Radium has no stable isotope, so this crystal is radioactive.", "The gap in r²SCAN is typically 20 to 30% too narrow, by our tests."], "structure": {"cell": {"a": 6.454, "b": 5.311, "c": 11.572, "beta": 96.44}, "sites": [["Ra", "2e", 0.0926, 0.25, 0.202], ["Ra", "2e", 0.3453, 0.25, 0.5799], ["Lu", "2e", 0.3506, 0.25, 0.917], ["B", "2e", 0.6216, 0.25, 0.2658], ["B", "2e", 0.7914, 0.25, 0.9333], ["O", "2e", 0.487, 0.25, 0.3498], ["O", "2e", 0.9933, 0.25, 0.9107], ["O", "4f", 0.3005, 0.5263, 0.7732], ["O", "4f", 0.3247, 0.532, 0.0589], ["Cl", "2e", 0.8528, 0.25, 0.5907]], "relaxed_in": "r²SCAN", "before_relaxation": {"source": "a guess, made by putting other elements into another crystal's structure, with its cell estimated from like compounds, by learned potentials and a fit to DFT's volumes", "space_group": "P2_1/m", "cell": {"a": 6.471, "b": 5.384, "c": 11.742, "beta": 96.89}, "sites": [["Ra", "2e", 0.0963, 0.25, 0.2017], ["Ra", "2e", 0.3586, 0.25, 0.5882], ["Lu", "2e", 0.3553, 0.25, 0.9175], ["B", "2e", 0.6193, 0.25, 0.2644], ["B", "2e", 0.7945, 0.25, 0.9344], ["O", "2e", 0.4798, 0.25, 0.3448], ["O", "2e", 0.9936, 0.25, 0.9078], ["O", "4f", 0.3051, 0.5279, 0.775], ["O", "4f", 0.3206, 0.5346, 0.0541], ["Cl", "2e", 0.8589, 0.25, 0.5845]]}}, "values": {"formation_energy_eV_per_atom": -3.132, "energy_above_hull_meV_per_atom": 0, "cohesive_energy_eV_per_atom": 6.3, "band_gap_eV": 4.49, "gap_is_direct": false, "least_direct_gap_eV": 4.6, "density_g_per_cm3": 6.57, "volume_Å3_per_atom": 16.42, "magnetic_order": "none", "formation_energy_with_spin_orbit_eV_per_atom": -3.129, "band_gap_with_spin_orbit_eV": 4.5, "least_direct_gap_with_spin_orbit_eV": 4.58, "dimensions_of_bonding": 3, "is_polar": false, "nearest_neighbours_Å": {"B–O": 1.36, "Lu–O": 2.21, "Ra–O": 2.72, "Ra–Cl": 3.19}, "neighbours": {"Ra1": "8 O (7 at 2.79 to 2.98 and 1 at 3.36 Å) and 2 Cl at 3.57 Å [4 more O at 3.99 to 4.07 Å]", "Ra2": "5 O (2 at 2.72, 1 at 2.91 and 2 at 2.95 Å) and 4 Cl (1 at 3.19, 1 at 3.26 and 2 at 3.47 Å)", "Lu": "7 O at 2.21 to 2.38 Å", "B1 and B2": "3 O at 1.36 to 1.39 Å", "O1": "1 B at 1.37 Å and 4 Ra (1 at 2.90, 1 at 2.91 and 2 at 2.95 Å)", "O2": "1 B at 1.36 Å, 1 Lu at 2.30 Å and 3 Ra (2 at 2.98 and 1 at 3.36 Å)", "O3": "1 B at 1.39 Å, 1 Lu at 2.21 Å and 2 Ra at 2.72 and 2.84 Å", "O4": "1 B at 1.39 Å, 2 Lu at 2.24 and 2.38 Å and 1 Ra at 2.79 Å", "Cl": "6 Ra at 3.19 to 3.57 Å"}, "shortest_distances_of_other_pairs_Å": {"Ra–B": 3.19, "Lu–Lu": 3.69, "Ra–Lu": 3.86, "Ra–Ra": 3.91}, "lowest_mixture_of_other_formulas": [{"formula": "Ra3Lu(BO3)3", "space_group": "P6_3cm", "share_of_atoms": 0.667, "formation_energy_eV_per_atom": -3.093, "structure_is_by_analogy": true}, {"formula": "LuBO3", "space_group": "C2/c", "share_of_atoms": 0.208, "formation_energy_eV_per_atom": -3.334, "structure_is_by_analogy": true}, {"formula": "RaCl2", "space_group": "Fm-3m", "share_of_atoms": 0.125, "formation_energy_eV_per_atom": -2.896, "structure_is_by_analogy": true}], "energy_above_that_mixture_meV_per_atom": -14}, "notes_on_the_results": {"notes": ["Through its 8 O and 2 Cl, Ra1 shares faces with 1 Ra and 1 Lu, edges with 8 Ra, 2 Lu and 3 B, and corners with 2 Ra, 2 Lu and 2 B. Through its 5 O and 4 Cl, Ra2 shares faces with 3 Ra, edges with 8 Ra, 1 Lu and 2 B, and corners with 4 Ra and 1 B. Through its 7 O, Lu shares a face with 1 Ra, edges with 3 Ra, 2 Lu and 1 B, and corners with 2 Ra and 5 B. Through its 3 O, B1 shares edges with 3 Ra, and corners with 2 Ra and 2 Lu. Through its 3 O, B2 shares edges with 2 Ra and 1 Lu, and corners with 1 Ra and 3 Lu.", "The formation energy is relative to bcc Ra, hcp Lu (ferromagnetic in r²SCAN, unlike the real metal; the moments lower that metal by about 25 meV per Lu atom), α-rhombohedral B, O₂ molecules and Cl₂ molecules.", "The relaxed crystal is itself among the listed phases, one built by analogy with a form of Ba₂LuB₂O₆Cl.", "No moments survive from a start with parallel spins.", "The band gap is indirect, from the zone-boundary point k = (0.5, 0, 0) to Γ. The least direct gap lies at Γ. Here k is in the reciprocal axes of the conventional cell."]}, "run_times": {"relaxation_and_ground_state": ["The learned potential PET-MAD, first guess at the structure, which DFT may not use (24 atoms): 15 s on 4 vCPUs (AMD EPYC).", "r²SCAN single point, 2 runs (24 atoms): 36 s (18 k-points) and 3.0 min (24 k-points, spin-polarised) on 4 vCPUs (Intel Xeon).", "r²SCAN single point (24 atoms, 108 k-points): 34 s on 16 vCPUs (Intel Xeon).", "r²SCAN relaxation (24 atoms, 24 k-points, 11 steps): 1.9 min on 16 vCPUs (Intel Xeon).", "r²SCAN single point with band energies (24 atoms, 24 k-points, bands at 69 k-points): 41 s on 16 vCPUs (Intel Xeon).", "r²SCAN single point with band energies (24 atoms, 24 k-points, bands at 10 k-points): 38 s on 4 vCPUs (Intel Xeon).", "r²SCAN+SOC single point with band energies (24 atoms, 18 k-points, bands at 13 k-points): 3.2 min on 16 vCPUs (Intel Xeon).", "Together these used 2.0 vCPU-hours."]}}